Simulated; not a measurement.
{"formula": "Hf", "space_group": "P6/mmm", "property": "surface energy and work function", "of": {"face": "(1 0 -1 0)", "termination": "Hf, with Hf at 1.44 Å beneath it as cut"}, "method": {"name": "r²SCAN on a slab", "program": "dft", "known_error": "In our r²SCAN tests, work functions were 0.2 eV too low on average and up to 0.7 (37 faces of 16 crystals), and five elements' mean surface energies within 21% of measurement; compounds' are untested."}, "notes": ["The surface stress is rough: in our test on one face of a metal, it went from 0.8 to 1.9 N/m with the mesh and the thickness.", "The cut breaks 39.1 Hf–Hf (2.87 to 3.26 Å) bonds per nm², for the two new faces together.", "The slab is bare and stoichiometric. A learned potential (PET-OMat) chose its cut and starting positions, from which r²SCAN relaxed it. A reconstruction may have been missed, and no other thickness was tried.", "The values leave out spin–orbit coupling."], "structure": {"cell": {"a": 4.974, "c": 3.089}, "sites": [["Hf", "1a", 0, 0, 0], ["Hf", "2d", "1/3", "2/3", 0.5]], "relaxed_in": "r²SCAN", "starting_structure": "a calculated one from the Open Quantum Materials Database", "slab": {"atoms": 12, "thickness_A": 17.2, "surface_cell": {"a": 3.09, "b": 4.97, "gamma": 90.0}}}, "values": {"surface_energy_J_per_m2": 2.28, "work_function_eV": 3.32, "tensile_surface_stress_averaged_over_directions_N_per_m": 3.1, "outer_atoms_move_out_from_slab_middle_A": {"Hf": -0.04}}, "measured": ["Measured on Hf (hcp, P63/mmc): work function 3.6 eV (polycrystal).", "Measured on Hf (P63/mmc): work function 3.9 eV (commercially pure, 0.2-3% Zr).", "Measured on Hf (P63/mmc): work function 3.65 eV (polycrystal, preferred literature value)."], "ground_state": {"method": "r²SCAN", "program": "dft", "energy_above_hull_meV_per_atom": 34, "magnetic_order": "none"}, "notes_on_the_results": {"notes": ["The remaining notes are on the crystal's structure and ground state.", "Another structure of this formula, a measured one (COD 1539076) in space group P6_3/mmc, lies 34 meV per atom below the crystal."]}, "run_times": {"this_property": ["The learned potential PET-OMat, first guess at the structure, which DFT may not use (3 atoms): 7 s on 4 vCPUs (Intel Xeon).", "The learned potential PET-OMat, screening and relaxations of candidate slabs, 4 runs (at most 112 atoms): from 23 s (1 face) to 1.9 min (11 faces) on 16 vCPUs, summing to 3.2 min.", "r²SCAN relaxation in a fixed cell, 4 runs (cell with vacuum): from 17 s (15 atoms, 64 k-points, 6 steps) to 2.1 min (30 atoms, 40 k-points, 6 steps) on 16 vCPUs (AMD EPYC), summing to 3.5 min.", "r²SCAN single point, 4 runs: from 15 s (6 atoms, 1,617 k-points) to 76 s (30 atoms, 77 k-points, cell with vacuum) on 16 vCPUs (AMD EPYC), summing to 2.5 min.", "r²SCAN single point, 4 runs: from 16 s (3 atoms, 2,541 k-points) to 53 s (15 atoms, 121 k-points, cell with vacuum) on 4 vCPUs (AMD EPYC), summing to 2.3 min.", "Together these used 2.6 vCPU-hours.", "These runs were for 4 cuts of its faces together."]}}